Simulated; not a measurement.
{"material": "amorphous Si₀.₈Ge₀.₂O₂ on GaN", "family": "amorphous insulators on GaN and silicon carbide", "design": {"channel": "GaN", "host": "Si", "guest": "Ge", "share": 0.2, "nitrogen": 0}, "what": "one cell of amorphous Si₀.₈Ge₀.₂O₂", "formula": "Ge8O80Si32", "method": "Quenched from the melt with the learned potential PET-MAD, which also gave the vibrations, and relaxed with its cell in r²SCAN (our DFT code). The gap with vibrations is from one snapshot, so its difference from the gap at rest is noisy. A gap is at Γ. It passes over one filled level for every 20 anions, and up to as many empty ones that are spread over fewer than ten atoms. The optical permittivity is from r²SCAN in VASP.", "check_against_measurements": {"summary": "Barriers for holes were compared with 18 photoemission values from three groups, mostly of simple oxides on GaN. A change of insulator within one group's values was 0.63 eV off, against 1.03 eV for predicting no change, but among the metal oxides alone it was hardly better than predicting no change. Barriers for electrons failed the same check (1.6 eV off, no better than no change), and oxynitrides, the interface's own dipole and the other properties are unchecked.", "properties": {"barrier for holes": {"bar": "missed, with an error in a change of 0.63 eV, where 0.5 was allowed and predicting no change gives 1.03", "least_change_taken_as_resolved": "0.65 eV"}}, "failed": {"barrier for electrons": "an error in a change of 1.63 eV, against a bar of 0.50 and 1.60 for predicting no change"}}, "known_limit": "Against 12 measured cases on GaN and SiC, ten of this method's conduction edges were within about 0.8 eV, as often high as low. MgO's was about 3 eV too low, and that of an oxide of Al and Ti 1.5 eV too high. So a change in the barrier for electrons between insulators was no better than predicting none.", "caveats": ["By our own rule, a cell is partly crystallised if its cations' strongest Bragg peak is over half a perfect crystal's. Glassy ones have 0.15 to 0.4 of it, and some lie between.", "The hybrid's gaps of these glasses can miss those of real films by about 2 eV either way. Silica's is 9.9 eV against a measured 8.9 (Afanas'ev and Stesmans, 2000), and MgO's barriers on GaN are 2.3 eV for holes and 0.1 for electrons, against a measured 1.2 and 2.8 (Supardan and colleagues, 2019)."], "quench_ps": 13.8, "partly_crystallised": false, "density_g_cm3": 2.585, "optical_permittivity_zz": 2.24, "gap_ev": {"r2scan": 4.848, "hse06": 6.093, "dielectric_dependent_pbe0": 9.045, "dielectric_dependent_pbe0_with_vibrations": 8.475}, "cations": {"Ge": {"anions_around": 4.0, "median_bond_angstrom": 1.755}, "Si": {"anions_around": 4.0, "median_bond_angstrom": 1.622}}, "largest_force_left_ev_angstrom": 0.047, "structure_from_learned_potential": {"lattice_angstrom": [[12.061, 0.0, 0.0], [0.0, 12.061, 0.0], [0.0, 0.0, 12.061]], "sites_fractional": [["O", 0.7445, 0.1608, 0.3218], ["O", 0.2265, 0.1848, 0.6178], ["O", 0.7591, 0.6123, 0.6896], ["O", 0.4366, 0.4594, 0.6803], ["O", 0.292, 0.6376, 0.2221], ["Si", 0.138, 0.8915, 0.405], ["Ge", 0.878, 0.525, 0.6888], ["O", 0.884, 0.5767, 0.2105], ["O", 0.4959, 0.3141, 0.4183], ["O", 0.9544, 0.6634, 0.3935], ["O", 0.4316, 0.7479, 0.39], ["O", 0.6576, 0.8482, 0.9934], ["Si", 0.6827, 0.9466, 0.6698], ["O", 0.986, 0.6228, 0.9407], ["Ge", 0.9988, 0.1967, 0.7228], ["O", 0.0062, 0.5936, 0.6842], ["Ge", 0.6083, 0.3751, 0.488], ["O", 0.2838, 0.3376, 0.7639], ["O", 0.3627, 0.6185, 0.5411], ["Si", 0.3902, 0.8656, 0.1102], ["Si", 0.2478, 0.224, 0.3076], ["O", 0.3349, 0.2734, 0.2217], ["Si", 0.6541, 0.6891, 0.7332], ["Si", 0.9957, 0.6203, 0.2738], ["Si", 0.3847, 0.5321, 0.969], ["O", 0.4774, 0.381, 0.1217], ["O", 0.7994, 0.8067, 0.411], ["O", 0.9616, 0.1061, 0.2981], ["Si", 0.5424, 0.4961, 0.1456], ["O", 0.3276, 0.17, 0.4015], ["O", 0.6209, 0.0487, 0.0598], ["O", 0.199, 0.7191, 0.004], ["O", 0.1377, 0.7641, 0.6268], ["Si", 0.9537, 0.9641, 0.0197], ["O", 0.561, 0.509, 0.5138], ["Si", 0.3006, 0.7482, 0.9193], ["O", 0.5096, 0.561, 0.2605], ["O", 0.0654, 0.3206, 0.6731], ["O", 0.5475, 0.141, 0.2288], ["O", 0.6598, 0.8252, 0.7253], ["Si", 0.4481, 0.1926, 0.4549], ["Si", 0.8417, 0.0487, 0.8143], ["Si", 0.018, 0.7268, 0.6744], ["Si", 0.7379, 0.9236, 0.4293], ["O", 0.8351, 0.0141, 0.4494], ["Si", 0.1757, 0.4043, 0.0416], ["O", 0.487, 0.5723, 0.0477], ["O", 0.2682, 0.8531, 0.1664], ["O", 0.9459, 0.0115, 0.8925], ["O", 0.2618, 0.7949, 0.8028], ["Si", 0.7152, 0.733, 0.9559], ["O", 0.8684, 0.1781, 0.7795], ["Si", 0.0791, 0.3977, 0.2893], ["Si", 0.9603, 0.751, 0.9122], ["Si", 0.336, 0.7419, 0.4847], ["O", 0.5413, 0.6536, 0.6701], ["O", 0.6417, 0.6657, 0.8663], ["O", 0.8279, 0.9646, 0.0703], ["O", 0.34, 0.824, 0.5922], ["O", 0.1114, 0.9364, 0.2813], ["Si", 0.2384, 0.8377, 0.6806], ["Ge", 0.8636, 0.3635, 0.4502], ["O", 0.6453, 0.2849, 0.5999], ["Si", 0.472, 0.5615, 0.6005], ["O", 0.0152, 0.8636, 0.4465], ["O", 0.4261, 0.4272, 0.8976], ["O", 0.4767, 0.7809, 0.1695], ["O", 0.8645, 0.4667, 0.0285], ["O", 0.915, 0.7587, 0.5933], ["O", 0.0324, 0.033, 0.1029], ["Si", 0.9198, 0.7731, 0.4601], ["O", 0.1678, 0.3219, 0.3569], ["O", 0.4439, 0.1857, 0.0434], ["O", 0.2228, 0.7849, 0.4162], ["Si", 0.7104, 0.971, 0.0044], ["Si", 0.7941, 0.5438, 0.1142], ["O", 0.0896, 0.5297, 0.3055], ["O", 0.9523, 0.3744, 0.3336], ["Ge", 0.4271, 0.6803, 0.261], ["O", 0.3624, 0.6341, 0.8867], ["O", 0.0131, 0.7849, 0.7944], ["O", 0.1693, 0.1378, 0.2428], ["O", 0.8763, 0.4368, 0.5746], ["O", 0.0161, 0.0864, 0.6264], ["Si", 0.067, 0.0527, 0.2319], ["Ge", 0.1989, 0.7264, 0.1505], ["O", 0.4233, 0.9915, 0.1301], ["Si", 0.1847, 0.2639, 0.7193], ["Ge", 0.5551, 0.1899, 0.6688], ["Si", 0.8609, 0.1274, 0.3842], ["Si", 0.6276, 0.0931, 0.3232], ["O", 0.6053, 0.0566, 0.6998], ["O", 0.8951, 0.4567, 0.8168], ["O", 0.8288, 0.7684, 0.893], ["O", 0.663, 0.9617, 0.3235], ["Si", 0.38, 0.2899, 0.0981], ["O", 0.6774, 0.4816, 0.1464], ["O", 0.2073, 0.9657, 0.6982], ["Si", 0.9571, 0.4909, 0.9328], ["O", 0.6643, 0.9219, 0.5398], ["O", 0.2668, 0.5061, 0.0342], ["O", 0.1081, 0.3818, 0.1573], ["O", 0.436, 0.1816, 0.5878], ["O", 0.5001, 0.2656, 0.7807], ["Ge", 0.1573, 0.0593, 0.6015], ["O", 0.7276, 0.3914, 0.4068], ["O", 0.2659, 0.3043, 0.0241], ["O", 0.8102, 0.9792, 0.7035], ["O", 0.885, 0.2226, 0.4768], ["Si", 0.508, 0.0913, 0.1115], ["O", 0.3828, 0.8364, 0.9789], ["O", 0.1199, 0.1844, 0.8107], ["Si", 0.414, 0.37, 0.7775], ["O", 0.7325, 0.0361, 0.8894], ["O", 0.1829, 0.9983, 0.4736], ["O", 0.5492, 0.1058, 0.4315], ["O", 0.0636, 0.7117, 0.1997], ["O", 0.7505, 0.6593, 0.0608], ["O", 0.9991, 0.8376, 0.0072], ["O", 0.0743, 0.4238, 0.9525]]}, "structure_after_r2scan": {"lattice_angstrom": [[11.499, 0.259, -0.273], [0.259, 12.407, -0.188], [-0.273, -0.188, 12.443]], "sites_fractional": [["O", 0.7415, 0.1595, 0.3104], ["O", 0.2235, 0.1724, 0.6251], ["O", 0.7613, 0.6295, 0.6903], ["O", 0.4306, 0.4642, 0.6916], ["O", 0.2963, 0.6504, 0.2183], ["Si", 0.1463, 0.8929, 0.4122], ["Ge", 0.8764, 0.5299, 0.6785], ["O", 0.8859, 0.5851, 0.1946], ["O", 0.4747, 0.3273, 0.4423], ["O", 0.9625, 0.6798, 0.3744], ["O", 0.4448, 0.7315, 0.4036], ["O", 0.6486, 0.8616, 0.9948], ["Si", 0.6828, 0.9483, 0.6725], ["O", 0.987, 0.6215, 0.9278], ["Ge", 0.991, 0.1832, 0.7279], ["O", 0.0127, 0.588, 0.679], ["Ge", 0.6062, 0.3706, 0.5018], ["O", 0.2755, 0.3385, 0.7524], ["O", 0.3574, 0.6104, 0.5414], ["Si", 0.4023, 0.8563, 0.1095], ["Si", 0.2449, 0.2263, 0.3027], ["O", 0.3342, 0.2746, 0.2245], ["Si", 0.6473, 0.7011, 0.732], ["Si", 0.0008, 0.6296, 0.2601], ["Si", 0.3703, 0.5228, 0.9676], ["O", 0.4775, 0.3798, 0.1284], ["O", 0.8008, 0.8211, 0.4119], ["O", 0.964, 0.0958, 0.2934], ["Si", 0.5392, 0.4951, 0.1456], ["O", 0.3213, 0.1771, 0.4029], ["O", 0.6361, 0.0598, 0.0774], ["O", 0.2032, 0.7165, 0.9967], ["O", 0.1511, 0.7512, 0.638], ["Si", 0.9672, 0.9543, 0.0203], ["O", 0.5716, 0.5027, 0.5413], ["Si", 0.3102, 0.7365, 0.9186], ["O", 0.5161, 0.5618, 0.2582], ["O", 0.0448, 0.3038, 0.6752], ["O", 0.5217, 0.1252, 0.2362], ["O", 0.6468, 0.8318, 0.7151], ["Si", 0.4428, 0.2033, 0.4637], ["Si", 0.8415, 0.0425, 0.8263], ["Si", 0.0243, 0.7172, 0.6715], ["Si", 0.7407, 0.9377, 0.4353], ["O", 0.8374, 0.0293, 0.4499], ["Si", 0.1627, 0.4053, 0.0409], ["O", 0.4743, 0.5643, 0.0494], ["O", 0.2692, 0.857, 0.1502], ["O", 0.9553, 0.0095, 0.9025], ["O", 0.285, 0.7988, 0.8092], ["Si", 0.7059, 0.7458, 0.9559], ["O", 0.8605, 0.166, 0.7877], ["Si", 0.0688, 0.408, 0.2787], ["Si", 0.9631, 0.748, 0.9048], ["Si", 0.3446, 0.733, 0.4924], ["O", 0.5294, 0.6562, 0.6759], ["O", 0.6321, 0.686, 0.8605], ["O", 0.839, 0.9551, 0.0698], ["O", 0.3544, 0.8128, 0.5995], ["O", 0.1245, 0.9335, 0.2908], ["Si", 0.2529, 0.8293, 0.6871], ["Ge", 0.8621, 0.3678, 0.4419], ["O", 0.6533, 0.2799, 0.6059], ["Si", 0.4684, 0.5569, 0.6124], ["O", 0.0202, 0.8702, 0.4531], ["O", 0.4149, 0.417, 0.9006], ["O", 0.4871, 0.7878, 0.1937], ["O", 0.8526, 0.4836, 0.0083], ["O", 0.9251, 0.7494, 0.5798], ["O", 0.0492, 0.0156, 0.1078], ["Si", 0.9277, 0.7779, 0.4544], ["O", 0.156, 0.3236, 0.3423], ["O", 0.4411, 0.1838, 0.0509], ["O", 0.2292, 0.783, 0.4234], ["Si", 0.7127, 0.9752, 0.0098], ["Si", 0.7881, 0.5551, 0.101], ["O", 0.0947, 0.5343, 0.2948], ["O", 0.9395, 0.398, 0.3283], ["Ge", 0.4357, 0.6842, 0.2694], ["O", 0.3503, 0.6156, 0.8804], ["O", 0.0063, 0.7752, 0.7878], ["O", 0.1754, 0.1318, 0.2409], ["O", 0.865, 0.4477, 0.5621], ["O", 0.0101, 0.0752, 0.6329], ["Si", 0.077, 0.0436, 0.2341], ["Ge", 0.2013, 0.7329, 0.1379], ["O", 0.4327, 0.9796, 0.1021], ["Si", 0.1776, 0.2564, 0.7187], ["Ge", 0.5606, 0.1929, 0.6711], ["Si", 0.8644, 0.1301, 0.3768], ["Si", 0.6216, 0.098, 0.3252], ["O", 0.6091, 0.0616, 0.7042], ["O", 0.8866, 0.4642, 0.8019], ["O", 0.8247, 0.7756, 0.9006], ["O", 0.6548, 0.9697, 0.3334], ["Si", 0.3791, 0.2895, 0.1061], ["O", 0.6801, 0.4864, 0.1373], ["O", 0.2122, 0.9545, 0.6986], ["Si", 0.948, 0.4965, 0.9183], ["O", 0.6721, 0.9356, 0.544], ["O", 0.2517, 0.505, 0.0334], ["O", 0.0892, 0.3898, 0.1491], ["O", 0.4349, 0.1814, 0.5897], ["O", 0.5053, 0.2718, 0.7778], ["Ge", 0.1585, 0.0491, 0.6076], ["O", 0.7129, 0.3765, 0.407], ["O", 0.2594, 0.3067, 0.0311], ["O", 0.8153, 0.9663, 0.7208], ["O", 0.9013, 0.2306, 0.4569], ["Si", 0.5061, 0.0855, 0.1126], ["O", 0.4073, 0.7996, 0.9905], ["O", 0.1236, 0.1818, 0.8113], ["Si", 0.4092, 0.3722, 0.7774], ["O", 0.7297, 0.0354, 0.8986], ["O", 0.1931, 0.9957, 0.4819], ["O", 0.5593, 0.1314, 0.4351], ["O", 0.0639, 0.7145, 0.1862], ["O", 0.7328, 0.6685, 0.056], ["O", 0.0145, 0.8313, 0.9967], ["O", 0.0631, 0.4186, 0.9444]]}, "run_times": ["r²SCAN and HSE06 on the channel's crystal in our DFT code (4 atoms): 11 s on 16 vCPUs (Intel Xeon).", "melt, quench and vibrations of the glass with PET-MAD, 6 runs (120 atoms): 2,476 to 2,564 s each on 4 vCPUs (AMD EPYC).", "r²SCAN relaxation of the glass in our DFT code, 5 runs (120 atoms): 98 to 581 s each on 16 vCPUs (AMD EPYC, Intel Xeon).", "levels of the glass in our DFT code, once with HSE06 and twice with dielectric-dependent PBE0, 5 runs (120 atoms): 268 to 457 s each on 16 vCPUs (AMD EPYC, Intel Xeon).", "r²SCAN relaxation of the glass in our DFT code, with no result: 325 s on 16 vCPUs (AMD EPYC).", "melt and quench of the insulator on the channel with PET-MAD, 10 runs (297 atoms): 1,249 to 1,980 s each on 16 vCPUs (AMD EPYC).", "r²SCAN relaxation of the stack in our DFT code, 10 runs (387 atoms): 276 to 650 s each on 16 vCPUs (AMD EPYC, Intel Xeon)."]}